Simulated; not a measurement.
{"formula": "TaFeCoGa", "space_group": "F-43m", "property": "surface energy and work function", "of": {"face": "(1 1 1)", "terminations": ["half a plane of Fe, with Ga at 0.85 Å beneath it as cut", "half a plane of Fe, with Ta at 0.86 Å beneath it as cut"]}, "method": {"name": "r²SCAN on a slab", "program": "dft", "known_error": "In our r²SCAN tests on four faces of Fe and Ni, work functions were 0.25 to 1.0 eV too low, and Fe's mean surface energy matched measurement; other magnets' are untested."}, "notes": ["The slab was started in the crystal's magnetic order, and no other was tried at the face.", "The surface stress is rough: in our test on one face of a metal, it went from 0.8 to 1.9 N/m with the mesh and the thickness.", "The moments are sizes, for each element's outermost atoms, however deep those lie. Each is within a sphere whose radius is about 0.4 of its atom's shortest bond, so a change in that bond at the face changes the value by that alone.", "The cut leaves half of one plane on each side, and a face that ends in a whole plane can have very different values.", "The cut breaks 19.7 Fe–Co (2.89 to 3.00 Å), 19.7 Ta–Ga (2.89 to 3.00 Å), 13.1 Fe–Ga (2.57 Å), 13.1 Ta–Fe (2.57 Å), 6.6 Co–Ga (2.57 Å) and 6.6 Ta–Co (2.57 Å) bonds per nm², for the two new faces together.", "The slab's two sides differ, so its energy and stress are their means, and any pair of numbers is in the order of the terminations.", "The slab is bare and stoichiometric. A learned potential (PET-OMat) chose its cut and starting positions, from which r²SCAN relaxed it, with its middle held. A reconstruction may have been missed, and no other thickness was tried.", "The values leave out spin–orbit coupling.", "The remaining notes are on the crystal's structure and ground state.", "r²SCAN puts the magnetic metals Cr, Fe and Co too low in energy beside many of their compounds, so one that has been made can seem unstable, most of all where that element is among its competing phases.", "r²SCAN can give a metal moments that are too large, or that the real one lacks, and can choose the wrong order."], "caution": "The crystal's structure or ground state is in some doubt; see the notes after the results.", "values": {"mean_surface_energy_J_per_m2": 2.63, "work_function_eV": [3.92, 4.05], "mean_tensile_surface_stress_averaged_over_directions_N_per_m": 2.6, "outer_atoms_move_out_from_slab_middle_A": [{"Fe": -0.17}, {"Fe": -0.02}], "moment_within_spheres_of_topmost_atoms_μB": [{"Fe": 2.85, "Co": 1.24}, {"Fe": 2.82, "Co": 1.12}], "their_moment_within_spheres_in_the_crystal_μB": [{"Fe": 1.56, "Co": 1.25}, {"Fe": 1.56, "Co": 1.25}]}, "structure": {"cell": {"a": 5.929}, "sites": [["Ta", "4a", 0, 0, 0], ["Fe", "4c", 0.25, 0.25, 0.25], ["Co", "4d", 0.75, 0.75, 0.75], ["Ga", "4b", 0.5, 0.5, 0.5]], "relaxed_in": "r²SCAN", "starting_structure": "a calculated one from the Open Quantum Materials Database", "slab": {"atoms": 64, "thickness_A": 13.7, "surface_cell": {"a": 7.17, "b": 8.49, "gamma": 90.0}}}, "ground_state": {"method": "r²SCAN", "program": "dft", "energy_above_hull_meV_per_atom": 30, "magnetic_order": "antiferromagnetic"}, "notes_on_the_results": {"notes": ["Another cut of this face gives 2.71 J/m², as the mean of its two sides.", "Another cut of this face gives 2.84 J/m², as the mean of its two sides.", "The remaining notes are on the crystal's structure and ground state.", "In its magnetic order, a distortion strains the crystal by up to 2.6%, which is averaged out in the structure that is given."]}, "run_times": {"this_property": ["The learned potential PET-OMat, first guess at the structure, which DFT may not use (16 atoms): 10 s on 4 vCPUs (AMD EPYC).", "The learned potential PET-OMat, screening and relaxations of candidate slabs, 3 runs (at most 96 atoms): from 24 s to 58 s (both of those: 1 face) on 16 vCPUs, summing to 2.3 min.", "r²SCAN relaxation in a fixed cell, 6 runs (spin-polarised, cell with vacuum): from 3.1 min (32 atoms, 36 k-points, 6 steps) to 21 min (64 atoms, 30 k-points, 6 steps) on 16 vCPUs (Intel Xeon), summing to 66 min.", "r²SCAN single point, 9 runs (spin-polarised): from 71 s (32 atoms, 81 k-points, cell with vacuum) to 19 min (64 atoms, 56 k-points, cell with vacuum) on 16 vCPUs (Intel Xeon), summing to 53 min.", "Together these used 32 vCPU-hours.", "These runs were for 6 cuts of its faces together."]}}